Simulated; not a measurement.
{"formula": "CrZrNbO6", "space_group": "P4_2nm", "property": "magnetic ground state among collinear orders", "method": {"name": "r²SCAN+U (U = 1 eV on Cr)", "program": "dft", "known_error": "On oxides and halides with a U in our tests, it told rightly whether a magnet has a net moment or is an antiferromagnet in 158 of 184, missed measured ordered moments by 0.3 μB on average, and gave an order to 10 of 11 that really have none. Its competing phases and elements may have used one too. Put on one zero, their energies agreed within 0.13 meV per atom in nine of ten, but about one magnetic run in fifty ended in another state."}, "notes": ["The moments are spins alone, and a site's is that within a sphere whose radius is about 0.4 of its atom's shortest bond.", "In our tests on oxides, the gap in r²SCAN with a U missed measured ones by 0.5 eV on average, and was about as often too wide as too narrow."], "caution": "Some of these results are doubtful; see the notes after them.", "structure": {"cell": {"a": 4.724, "c": 9.301}, "sites": [["Cr", "2a", 0, 0, 0], ["Zr", "2a", 0, 0, 0.3303], ["Nb", "2a", 0, 0, 0.6655], ["O", "4c", 0.1875, 0.1875, 0.8337], ["O", "4c", 0.1989, 0.1989, 0.5098], ["O", "4c", 0.2002, 0.2002, 0.1609]], "relaxed_in": "r²SCAN+U (U = 1 eV on Cr)", "starting_structure": "a calculated one from the Alexandria database"}, "values": {"magnetic_order": "antiferromagnetic", "kind_of_order_is_decided_in_this_method": true, "net_moment_μB_per_formula_unit": 0.0, "site_moments_μB": {"Cr": [2.44, -2.44]}, "list_of_orders": [{"order": "the ground state's order (spins opposed in half of the Cr–Cr pairs at 4.72 Å and half at 5.73 Å)", "energy_meV_per_magnetic_atom": -1.8}, {"order": "spins opposed in all of the Cr–Cr pairs at 4.72 Å and half at 5.73 Å", "energy_meV_per_magnetic_atom": -1.1}, {"order": "spins opposed in none of the Cr–Cr pairs at 4.72 Å and all at 5.73 Å", "energy_meV_per_magnetic_atom": -0.9}, {"order": "spins opposed in none of the Cr–Cr pairs at 4.72 Å and half at 5.73 Å", "energy_meV_per_magnetic_atom": -0.4}, {"order": "parallel spins", "energy_meV_per_magnetic_atom": 0}]}, "ground_state": {"method": "r²SCAN+U", "program": "dft", "energy_above_hull_meV_per_atom": 40}, "notes_on_the_results": {"notes": ["By their coarse meshes of k-points, the list's energies can be several meV off.", "Spins are opposed in half of the Cr–Cr pairs at 4.72 Å and in half at 5.73 Å. The spins form (100) layers 2.4 Å apart, two up and two down.", "This is the lowest state found from eight collinear starts. The list's distances and energies, per Cr, are from rougher runs with fewer k-points, on the structure relaxed from parallel spins. With the full k-points, and relaxed only where that promised a gain, this state lies 1.8 meV per Cr below parallel spins. Relaxing this order promised next to no gain, so its structure is the one to which the parallel start relaxed. The list leaves out the state without moments, which lies at +3154."]}}